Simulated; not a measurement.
{"formula": "Ba5SrPd", "space_group": "Immm", "property": "plasma frequency and Fermi velocity", "method": {"name": "r²SCAN", "program": "The DFT code and BoltzTraP2 26.3.1", "known_error": "In our tests on 28 metals, its plasma frequencies missed the measured ones by 13% in the median and were mostly too high, most of all in the magnets Fe and FeSn, at 1.7 and 2.6 times the measured."}, "notes": ["BoltzTraP2 interpolated the bands from 397 irreducible k-points. The sums over the Fermi surface are at 300 K, without spin–orbit coupling. The plasma frequency is Drude's, unscreened. All electrons are taken to have one mean free path λ, which isn't calculated. Correlations that make electrons heavier are left out.", "These are the figures of the magnetic order that is given, and can change much with that order.", "The remaining notes are on the crystal's structure and ground state.", "r²SCAN can give a metal moments that are too large, or that the real one lacks, and can choose the wrong order."], "values": {"plasma_frequency_eV": 1.79, "rms_fermi_velocity_1e5_m_per_s": 3.13, "resistivity_times_mean_free_path_1e-16_ohm_m2": 50.3, "lowest_plasma_frequency_eV": 1.32, "highest_plasma_frequency_eV": 2.11, "resistivity_times_mean_free_path_along_best_axis_1e-16_ohm_m2": 37.3, "resistivity_times_mean_free_path_along_worst_axis_1e-16_ohm_m2": 89.9, "spin_polarisation_of_current_percent": 52}, "structure": {"cell": {"a": 6.773, "b": 8.814, "c": 13.403}, "sites": [["Ba", "2a", 0, 0, 0], ["Ba", "8l", 0, 0.2514, 0.3396], ["Sr", "2d", 0.5, 0, 0.5], ["Pd", "2b", 0, 0.5, 0.5]], "relaxed_in": "r²SCAN", "starting_structure": "a calculated one from the Alexandria database"}, "ground_state": {"method": "r²SCAN", "program": "dft", "energy_above_hull_meV_per_atom": 48, "magnetic_order": "ferrimagnetic"}, "notes_on_the_results": {"notes": ["The plasma frequency is 2.11 eV along b, 1.86 along a and 1.32 along c, with a root mean square of 1.79.", "The resistivity times λ is 37.3 × 10⁻¹⁶ Ω m² along b, 46.1 along a and 89.9 along c, with a harmonic mean of 50.3.", "The mean plasma frequency is 1.56 eV for the spin of the positive moments and 0.88 eV for the spin of the negative moments, which add in squares. In these sums the two spins have 0.51 and 0.21 states per eV and atom, with root-mean-square velocities of 3.24 and 2.83 × 10⁵ m/s. With one relaxation time, the current's spin polarisation is 52%, in favour of the spin of the positive moments.", "The remaining notes are on the crystal's structure and ground state.", "The crystal's relaxation began in space group C2/c with 14 atoms in the primitive cell, and ended within 0.03 Å of the higher symmetry of space group Immm."]}, "run_times": {"this_property": ["r²SCAN single point with band energies, 5 runs (7 atoms, 240 k-points, spin-polarised): from 64 s (bands at 55 k-points) to 1.9 min (bands at 320 k-points) on 16 vCPUs (Intel Xeon), summing to 6.8 min.", "BoltzTraP2, band interpolation and Boltzmann transport, 3 runs (7 atoms): from 3 s (14 bands, 55 irreducible k-points) to 4 s (15 bands, 397 irreducible k-points) on 4 vCPUs (Intel Xeon), summing to 10 s.", "Together these used 1.8 vCPU-hours."]}}